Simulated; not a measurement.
{"formula": "Ga2Te5", "space_group": "Cc", "property": "relaxed structure and formation energy", "method": {"name": "r²SCAN+rVV10", "program": "dft", "known_error": "On layered crystals in our tests, it missed measured formation enthalpies by 0.08 eV per atom and volumes by 1.9% on average. Its competing phases and elements may have used any of our builds. Put on one zero, their energies agreed within 0.13 meV per atom in nine of ten, but about one magnetic run in fifty ended in another state."}, "notes": ["The values with spin–orbit coupling rest on a further run, with no atom moved. All the others leave it out.", "The hull is built from a list of measured and predicted phases of these elements, in the same method. Most of those were relaxed by a learned potential and then loosely by DFT, which in a few left the potential's cell as it was.", "A label such as Ga1 counts that element's sites, in the structure's order.", "The formation energy is relative to α-Ga and trigonal Te.", "Without spin–orbit coupling, a narrow gap in r²SCAN+rVV10 of a compound of Sb, Te, Hg or Tl can be too wide as well as too narrow.", "With spin–orbit coupling a gap in r²SCAN+rVV10 is usually too narrow, so it needn't be nearer the real one than the gap without."], "structure": {"cell": {"a": 4.163, "b": 16.073, "c": 13.542, "beta": 90.15}, "sites": [["Ga", "4a", 0, 0.0042, 0], ["Ga", "4a", 0.0011, 0.3869, 0.6572], ["Te", "4a", 0.0011, 0.3083, 0.0809], ["Te", "4a", 0.001, 0.2391, 0.731], ["Te", "4a", 0.0014, 0.0139, 0.1981], ["Te", "4a", 0.4987, 0.3558, 0.9294], ["Te", "4a", 0.4996, 0.1031, 0.9584]], "relaxed_in": "r²SCAN+rVV10", "before_relaxation": {"source": "a calculated one from the Open Quantum Materials Database", "space_group": "Cc", "cell": {"a": 4.213, "b": 16.409, "c": 13.894, "beta": 91.01}, "sites": [["Ga", "4a", 0, 0.0009, 0], ["Ga", "4a", 0.0111, 0.3873, 0.6526], ["Te", "4a", 0.0029, 0.3065, 0.0786], ["Te", "4a", 0.0073, 0.2406, 0.7253], ["Te", "4a", 0.0129, 0.0148, 0.1951], ["Te", "4a", 0.4899, 0.3533, 0.9304], ["Te", "4a", 0.4974, 0.0992, 0.9578]]}}, "values": {"formation_energy_eV_per_atom": -0.28, "energy_above_hull_meV_per_atom": 8, "cohesive_energy_eV_per_atom": 2.93, "band_gap_eV": 0.94, "gap_is_direct": false, "least_direct_gap_eV": 1.02, "density_g_per_cm3": 5.7, "volume_Å3_per_atom": 32.36, "magnetic_order": "none", "formation_energy_with_spin_orbit_eV_per_atom": -0.274, "band_gap_with_spin_orbit_eV": 0.84, "least_direct_gap_with_spin_orbit_eV": 0.88, "dimensions_of_bonding": 2, "is_polar": true, "nearest_neighbours_Å": {"Ga–Te": 2.57, "Te–Te": 3.0}, "neighbours": {"Ga1 and Ga2": "4 Te at 2.57 to 2.70 Å [GaTe₄ tetrahedron, angles 100 to 118°]", "Te1": "4 Te (1 at 3.00, 1 at 3.01 and 2 at 3.02 Å)", "Te2 and Te4": "1 Ga at 2.57 to 2.58 Å and 2 Te at 3.00 to 3.02 Å", "Te3 and Te5": "3 Ga at 2.68 to 2.70 Å"}, "shortest_distances_of_other_pairs_Å": {"Ga–Ga": 3.45}, "lowest_mixture_of_other_formulas": [{"formula": "Ga2Te3", "space_group": "Cc", "share_of_atoms": 0.714, "formation_energy_eV_per_atom": -0.382, "structure_is_from": "the Materials Project"}, {"formula": "Te", "share_of_atoms": 0.286}], "energy_above_that_mixture_meV_per_atom": -7}, "measured": ["Measured on Ga2Te5 (tetragonal, I4/m): density 5.85 g/cm³ (single crystal, directly measured density).", "Measured on Ga2Te5 (tetragonal, I4/m): density 5.85 g/cm³.", "Measured on Ga2Te5 (I4/m): smallest direct gap 1.36 eV (film, optical absorption corrected for scattering)."], "notes_on_the_results": {"notes": ["DFT reaches this structure both by itself and after a learned potential has taken the relaxation's first steps. No distortion of lower symmetry was looked for, except any that an order of spins or orbitals brings, so the crystal may be unstable against one.", "The crystal's structure is within 0.1 Å of space group Cmc2_1.", "Through its 4 Te, each Ga shares edges with 2 Ga, and corners with 2 Ga (Ga–Te–Ga 102°).", "The strongest bonds, judged by their lengths, form layers, and the shortest contact between those is Te–Te at 3.77 Å.", "The crystal lies 8 meV per atom above another structure of this formula, one from the Materials Project in space group I4/m. That structure has a formation energy of −0.288 eV per atom and 31.5 Å³ per atom, and is listed with 7 atoms in its primitive cell. On its own mesh of k-points, that structure's gap is 1.3 eV in r²SCAN+rVV10. The Materials Project or the COD lists a sample in that space group.", "The relaxed crystal is itself among the listed phases, one built by analogy with a form of In₂Te₅.", "No moments survive from a start with parallel spins.", "The band gap is indirect, from a point near k = (0.17, 0, 0.29) to the zone-boundary point k = (0, 1, 0). The least direct gap lies at the zone-boundary point k = (0, 1, 0). Here k is in the reciprocal axes of the conventional cell."]}, "run_times": {"relaxation_and_ground_state": ["The learned potential PET-MAD, first guess at the structure, which DFT may not use (14 atoms): 21 s on 4 vCPUs (AMD EPYC).", "r²SCAN+rVV10 single point, 3 runs (14 atoms): from 15 s (20 k-points) to 35 s (24 k-points, spin-polarised) on 4 vCPUs (AMD EPYC), summing to 83 s.", "r²SCAN+rVV10 relaxation, 4 runs (14 atoms): from 14 s (20 k-points, 6 steps) to 53 s (45 k-points, 12 steps) on 16 vCPUs (AMD EPYC), summing to 1.7 min.", "r²SCAN+rVV10 single point with band energies, 3 runs (14 atoms, 24 k-points): from 11 s (bands at 17 k-points) to 17 s (bands at 37 k-points) on 16 vCPUs (AMD EPYC), summing to 42 s.", "r²SCAN+rVV10+SOC single point with band energies, 2 runs (14 atoms, 20 k-points): 25 s (bands at 12 k-points) and 86 s (with a search for the band edges over many further k-points) on 16 vCPUs.", "Together these used 75 vCPU-minutes."]}}